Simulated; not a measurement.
{"formula": "La4Bi2O9", "space_group": "P1", "property": "point defect", "of": {"defect": "interstitial H"}, "method": {"name": "r²SCAN supercell at one k-point, searched from several starting structures in PBEsol, corrected for its size, and set against HSE06's band edges", "program": "VASP 6.6.1, with our DFT code for the band edges and the permittivity, and pydefect 0.10.1 for the correction"}, "notes": ["Charges from +1 to −1 were calculated, in a supercell of 60 atoms whose images lie 10.6 Å apart. There, at one mean-value k-point, away from Γ, VASP relaxed eleven defect structures with PBEsol, and then, with r²SCAN, the best at each charge that the defect held. A relaxation stops, often at its first step in the second functional, once it is predicted to gain under 4 meV more in the first or 8 meV in the second, and that gain is counted. One that runs out of steps may have up to 50 meV left. The size correction (after Kumagai and Oba) uses a static permittivity of 11 to 25 by axis.", "The band edges are HSE06's, by our DFT code, 3.6 eV apart. Aligned by the mean electrostatic potential, HSE06's valence-band top lies 0.43 eV below r²SCAN's, and its conduction-band bottom 0.29 eV above r²SCAN's, whose gap is 2.89 eV with the supercell's settings. These values leave out spin–orbit coupling, which narrows the ground state's gap by 0.13 eV. Unless it is said below, a deep level stays put while those edges move, so its depth changes by that edge's shift.", "Only its likeliest places were calculated, so a lower one may have been missed. Only the nearest neighbours are listed, so longer bonds may be left out.", "The remaining notes are on the crystal's structure and ground state.", "With spin–orbit coupling a gap in r²SCAN is usually too narrow, so it needn't be nearer the real one than the gap without."], "caution": "Some of these results are doubtful; see the notes after them.", "values": {"stable_charges": null, "transition_levels": null, "formation_energy_with_fermi_level_at_valence_band_top_eV": null, "formation_energy_with_fermi_level_in_mid_gap_eV": null}, "structure": {"cell": {"a": 5.815, "b": 5.842, "c": 9.325, "alpha": 108.78, "beta": 93.94, "gamma": 92.45}, "sites": [["La", "1a", 0, 0, 0], ["La", "1a", 0.0092, 0.3597, 0.723], ["La", "1a", 0.0465, 0.6783, 0.3611], ["La", "1a", 0.5638, 0.4941, 0.0176], ["Bi", "1a", 0.4609, 0.8434, 0.7441], ["Bi", "1a", 0.6219, 0.0811, 0.3179], ["O", "1a", 0.1668, 0.598, 0.5796], ["O", "1a", 0.2702, 0.1703, 0.8591], ["O", "1a", 0.2928, 0.7077, 0.9003], ["O", "1a", 0.3832, 0.7468, 0.2599], ["O", "1a", 0.7608, 0.6578, 0.844], ["O", "1a", 0.7666, 0.1747, 0.8648], ["O", "1a", 0.8241, 0.8332, 0.1748], ["O", "1a", 0.837, 0.3302, 0.2028], ["O", "1a", 0.8519, 0.0498, 0.4926]], "relaxed_in": "r²SCAN", "starting_structure": "a calculated one from the Materials Project"}, "ground_state": {"method": "r²SCAN", "program": "our DFT code", "energy_above_hull_meV_per_atom": 96, "magnetic_order": "none"}, "notes_on_the_results": {"notes": ["The defect's levels aren't settled, since at a charge of −1 the whole cell rearranged. Started from the same rearrangement, the perfect supercell gains nothing that matters in PBEsol, so the rearrangement is the defect's own, and reaches too far for this cell.", "The study goes on without counting those runs of the defect, so none of the numbers below is settled. As the Fermi level rises through the gap, the defect's charge goes from +1 to −1. (+1/−1) lies 2.43 eV above the valence-band top and 1.18 eV below the conduction-band bottom. It takes more than one electron at once (negative U), and there the charge 0 lies 0.13 eV higher with its electron self-trapped (and its self-interaction taken out). A missing state could only deepen the donor level.", "At a charge of +1, it has 1 O at 0.97 Å. At a charge of −1, it has 3 La at 2.45 to 2.67 Å, 1 Bi at 2.76 Å and 3 O at 2.78 to 2.94 Å.", "Formation energy, not settled: 0.04 eV with the Fermi level in mid-gap (−1.76 eV at the valence-band top and −0.51 eV at the conduction-band bottom), under the conditions of growth that favour the defect most, with a chemical potential, counted from the element at 0 K, of −0.74 eV for H, in equilibrium with elemental Bi, solid La₂O₃ from the Materials Project, solid La₃Bi₅O₁₂ (structure by analogy) and solid LaO(OH) from the Materials Project. Steam and other gaseous compounds are counted only as solids at 0 K, so in a crystal that hydrogen reduces easily the true energy is higher. Where the energy is below zero, the defect would form until it had moved the Fermi level. These energies put the crystal 96 meV per atom above its competing phases of other formulas, so it is taken as level with them, which narrows the chemical potentials' range or fixes them. From H₂ gas at 1000 K and 1 bar, whatever else that would form, H⁺ costs −1.79 eV with the Fermi level at the valence-band top.", "At a charge of 0 the defect can capture a hole from the valence-band top, which frees 2.56 eV. Its luminescence isn't settled, since its levels aren't, so these numbers are only for information. The atoms then move, by 5.6 amu^½ Å in mass-weighted distance, and give 1.67 eV to phonons, so the emission peaks at 0.89 eV. Of that relaxation, 0.29 eV is the correction for the cell's size, mostly for the ions' polarisation beyond it. The motion and its forces are only those within the cell. By the forces that set off that motion, the phonons' mean energy is 31 meV, and so the Huang–Rhys factor is 55. That makes the band 0.53 eV wide at half its height in the cold, and 0.73 eV at 300 K. The two states' parabolas cross 0.12 eV up, which is the classical barrier to capture without light. Any error in HSE06's gap passes into these energies. This capture is at the level (+1/0), 2.56 eV above the valence-band top and 1.05 eV below the conduction-band bottom. That isn't among the levels above, since the state at a charge of 0 misses being stable by 0.13 eV where it comes nearest. In that state the electron traps itself. 56% of its orbital is on one Bi, with 20% in all on two O nearby. The Bi's 4 bonds to O, of 2.12 to 2.42 Å, lengthen by between 0.01 and 0.75 Å. The Bi moves 0.40 Å relative to those neighbours.", "At a charge of −1 at least one starting structure didn't settle, or rearranged the whole cell, and is left out. Much of the conduction-band bottom lies on La, whose 4f levels r²SCAN misplaces, so the defect's levels are less sure than usual.", "These further numbers aren't settled. Another state at a charge of −1 isn't counted, since the whole cell rearranged. If it is counted, then by r²SCAN's own states, at +1, 0 and −1, without the trapped one, (+1/−1) lies 1.36 eV below the conduction-band bottom.", "The remaining notes are on the crystal's structure and ground state.", "The crystal's relaxation moved far from the starting structure.", "Without spin–orbit coupling, a wide gap in r²SCAN of an oxide of Bi is typically within about 10% of the measured edge of absorption."], "on_the_method": {"known_error": "This sort of defect wasn't checked systematically, but donors' levels deeper than 0.1 eV were 0.4 eV from measured ones on average, and anion vacancies' 0.6 eV; formation energies were 0.5 eV off for Schottky and Frenkel pairs, nearly all in halides, and a like calculation of neutral oxygen vacancies was 0.8 eV off."}}, "run_times": {"this_property": ["Our DFT code, r²SCAN single point (15 atoms, 36 k-points): 20 s on 4 vCPUs (Intel Xeon 6975P-C).", "Our DFT code, HSE06 single point with band energies (15 atoms, 36 k-points, bands at 3 k-points): 2.9 min on 16 vCPUs (AMD EPYC).", "Our DFT code, r²SCAN single point with band energies (15 atoms, 75 k-points, bands at 4 k-points): 68 s on 4 vCPUs (Intel Xeon Platinum 8124M).", "Our DFT code, r²SCAN DFPT Γ-point phonons, permittivity and Born charges with their ground state (15 atoms, 36 k-points, further k-points of its own for the field's response): 65 s on 16 vCPUs (AMD EPYC).", "pydefect, finite-size charge corrections, 20 runs: 2 to 4 s each on 4 vCPUs (AMD EPYC), summing to 58 s.", "Its runs, timed or not, include those on the perfect crystal, and any on an element, but not those behind its hull of competing phases."]}}